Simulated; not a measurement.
{"series": "Li through openings in graphene", "what_changes": "the opening", "about": "These values are gathered from the members' own records, and the series may have further members that aren't given here. A pair of members is compared in the methods that have both. The methods disagree on it if two put it in opposite orders, each by more than any stated margin, and it's otherwise too close to tell if one is within that margin. Signs are counted likewise. A percentage is null where the mean size is within the margin. Agreement between methods doesn't show that they're right.", "quantities": [{"quantity": "the barrier for one neutral atom to pass through, from where it lands on the upper face (0 where it falls into the opening; a low one can hide a deep trap, as it leaves out the energy to get away), in eV", "methods_and_checks": ["Plane-wave PAW DFT in our DFT code, on a neutral, free-standing sheet. r²SCAN+rVV10 (in TaS₂ and NbS₂, rev-vdW-DF2) relaxed the minima and paths, which the learned potential PET-MAD-S 1.6 proposed, and the other functionals are single points at its structures. The barriers are unchecked, as we found no measured one for a metal's passage through a known opening. Against related measurements, mostly on supported sheets or bulk crystals, r²SCAN+rVV10 missed two of our marks. Taking a top under the free atom's energy plus 0.3 eV as passable, it gave 4 of 5 reported outcomes (3 of them inferred with DFT's help), but not the only one that was blocked, Au at bilayer silica. For K on graphene it gave a binding 46% (0.46 eV) stronger, and a height just over 7% lower, than those on graphite, against marks of 25% and 7%. It met our marks on 6 bond lengths in graphene's holes (1.2% off on average; 4 are EXAFS fits of N-doped carbon powders) and on adatoms' sites and magnetism (5 of 6 right, but not Co's site). The search can miss a lower path or minimum. A second one, with other random starts and twice the effort, moved 5 of 58 random cases' barriers by over 0.1 eV: one down by 0.4 eV (53%), and four up by 8 to 14%. Another learned potential led DFT to a barrier over 0.1 eV lower in 2 of 27 (by 4 to 5%), and to such a deeper minimum in 1 of 28 (by 7% of its binding). Cells about twice as large moved 10 barriers by 0.05 eV on average (1.5% of their mean, but 45% of the smallest), and their binding energies by up to 7%, though the cases that depend most on the k-mesh weren't among them. In 4 cases VASP, on the same structures, differed by up to 0.02 eV in the barrier (at most 8%) and up to 0.13 eV in the binding energy (29% of that one)."], "members": [{"member": "a 21.8° tilt boundary of pentagons and heptagons", "r²SCAN+rVV10": 3.41, "HSE06+rVV10": 3.43, "rev-vdW-DF2": 3.43, "RPBE": 3.5}, {"member": "a Stone–Wales defect", "r²SCAN+rVV10": 3.34, "HSE06+rVV10": 3.4, "rev-vdW-DF2": 3.29, "RPBE": 3.26}, {"member": "no defect", "r²SCAN+rVV10": 7.58, "HSE06+rVV10": 7.54, "rev-vdW-DF2": 7.52, "RPBE": 7.66}, {"member": "a single C vacancy", "r²SCAN+rVV10": 2.77, "HSE06+rVV10": 2.92, "rev-vdW-DF2": 2.69, "RPBE": 2.74}, {"member": "a single C vacancy whose 3 rim atoms are replaced by N", "note": "In r²SCAN+rVV10 the opening holds the atom 3.5 eV more tightly than the perfect sheet does, so getting away costs more than passing.", "r²SCAN+rVV10": 1.07, "HSE06+rVV10": 0.94, "rev-vdW-DF2": 1.16, "RPBE": 1.31}, {"member": "a divacancy", "r²SCAN+rVV10": 1.38, "HSE06+rVV10": 1.41, "rev-vdW-DF2": 1.43, "RPBE": 1.51}, {"member": "a divacancy rebuilt as three pentagons and three heptagons", "r²SCAN+rVV10": 2.83, "HSE06+rVV10": 2.8, "rev-vdW-DF2": 2.86, "RPBE": 2.95}, {"member": "a divacancy whose 4 rim atoms are replaced by N", "note": "From above the atom relaxes as far as it does from below, so no barrier was found on the way in. What holds it back is the depth of its minimum. In r²SCAN+rVV10 the opening holds the atom 3.9 eV more tightly than the perfect sheet does, so getting away costs more than passing.", "r²SCAN+rVV10": 0.0}, {"member": "a divacancy whose 4 rim atoms are replaced by N and O in turn", "note": "From above the atom relaxes as far as it does from below, so no barrier was found on the way in. What holds it back is the depth of its minimum. In r²SCAN+rVV10 the opening holds the atom 2.7 eV more tightly than the perfect sheet does, so getting away costs more than passing.", "r²SCAN+rVV10": 0.0}, {"member": "a divacancy whose 4 rim atoms are replaced by O", "note": "From above the atom relaxes as far as it does from below, so no barrier was found on the way in. What holds it back is the depth of its minimum. In r²SCAN+rVV10 the opening holds the atom 1.4 eV more tightly than the perfect sheet does, so getting away costs more than passing.", "r²SCAN+rVV10": 0.0}, {"member": "a divacancy whose 4 rim atoms each carry one H", "r²SCAN+rVV10": 0.66, "HSE06+rVV10": 0.73, "rev-vdW-DF2": 0.59, "RPBE": 0.48}, {"member": "a trivacancy", "note": "In r²SCAN+rVV10 the opening holds the atom 1.8 eV more tightly than the perfect sheet does, so getting away costs more than passing.", "r²SCAN+rVV10": 0.3, "HSE06+rVV10": 0.33, "rev-vdW-DF2": 0.38, "RPBE": 0.49}, {"member": "a four-atom hole (one C and its three neighbours)", "note": "In r²SCAN+rVV10 the opening holds the atom 1.5 eV more tightly than the perfect sheet does, so getting away costs more than passing.", "r²SCAN+rVV10": 0.09, "HSE06+rVV10": 0.1, "rev-vdW-DF2": 0.11, "RPBE": 0.13}, {"member": "a four-atom hole (one C and its three neighbours) whose 6 rim atoms each carry one H", "r²SCAN+rVV10": 0.64, "HSE06+rVV10": 0.73, "rev-vdW-DF2": 0.59, "RPBE": 0.57}, {"member": "a six-atom hole (one ring)", "note": "From above the atom relaxes as far as it does from below, so no barrier was found on the way in. What holds it back is the depth of its minimum. In r²SCAN+rVV10 the opening holds the atom 2.2 eV more tightly than the perfect sheet does, so getting away costs more than passing.", "r²SCAN+rVV10": 0.0}, {"member": "a six-atom hole (one ring) whose 6 rim atoms are replaced by N", "note": "From above the atom relaxes as far as it does from below, so no barrier was found on the way in. What holds it back is the depth of its minimum. In r²SCAN+rVV10 the opening holds the atom 3.3 eV more tightly than the perfect sheet does, so getting away costs more than passing.", "r²SCAN+rVV10": 0.0}, {"member": "a six-atom hole (one ring) whose 6 rim atoms are replaced by O", "note": "From above the atom relaxes as far as it does from below, so no barrier was found on the way in. What holds it back is the depth of its minimum. In r²SCAN+rVV10 the opening holds the atom 0.6 eV more tightly than the perfect sheet does, so getting away costs more than passing.", "r²SCAN+rVV10": 0.0}, {"member": "a six-atom hole (one ring) whose 6 rim atoms each carry one F", "note": "From above the atom relaxes as far as it does from below, so no barrier was found on the way in. What holds it back is the depth of its minimum. In r²SCAN+rVV10 the opening holds the atom 1.6 eV more tightly than the perfect sheet does, so getting away costs more than passing.", "r²SCAN+rVV10": 0.0}, {"member": "a six-atom hole (one ring) whose 6 rim atoms each carry one H", "r²SCAN+rVV10": 1.21, "HSE06+rVV10": 1.29, "rev-vdW-DF2": 1.11, "RPBE": 1.04}], "agreement": {"margin": 0.1, "all methods": {"on_each_member's_sign": {"agree": 11, "disagree": 0, "too_close_to_tell": 1}, "on_each_pair's_order": {"agree": 60, "disagree": 2, "too_close_to_tell": 4}}, "HSE06+rVV10 against r²SCAN+rVV10": {"on_each_member's_sign": {"agree": 11, "disagree": 0, "too_close_to_tell": 1}, "on_each_pair's_order": {"agree": 63, "disagree": 0, "too_close_to_tell": 3}, "mean_difference": 0.0283, "mean_absolute_difference_as_percent_of_the_mean_size": 2.9, "mean_absolute_difference_in_changes_between_members_as_percent_of_their_mean_size": 3.7}, "rev-vdW-DF2 against r²SCAN+rVV10": {"on_each_member's_sign": {"agree": 11, "disagree": 0, "too_close_to_tell": 1}, "on_each_pair's_order": {"agree": 62, "disagree": 0, "too_close_to_tell": 4}, "mean_difference": -0.01, "mean_absolute_difference_as_percent_of_the_mean_size": 2.8, "mean_absolute_difference_in_changes_between_members_as_percent_of_their_mean_size": 3.5}, "RPBE against r²SCAN+rVV10": {"on_each_member's_sign": {"agree": 11, "disagree": 0, "too_close_to_tell": 1}, "on_each_pair's_order": {"agree": 60, "disagree": 1, "too_close_to_tell": 5}, "mean_difference": 0.03, "mean_absolute_difference_as_percent_of_the_mean_size": 5.6, "mean_absolute_difference_in_changes_between_members_as_percent_of_their_mean_size": 7.3}}}, {"quantity": "the atom's binding energy in the deepest minimum that was found at the opening with the sheet's atoms in their places, from the free atom (positive where it binds), in eV", "methods_and_checks": ["Plane-wave PAW DFT in our DFT code, on a neutral, free-standing sheet. r²SCAN+rVV10 (in TaS₂ and NbS₂, rev-vdW-DF2) relaxed the minima and paths, which the learned potential PET-MAD-S 1.6 proposed, and the other functionals are single points at its structures. The barriers are unchecked, as we found no measured one for a metal's passage through a known opening. Against related measurements, mostly on supported sheets or bulk crystals, r²SCAN+rVV10 missed two of our marks. Taking a top under the free atom's energy plus 0.3 eV as passable, it gave 4 of 5 reported outcomes (3 of them inferred with DFT's help), but not the only one that was blocked, Au at bilayer silica. For K on graphene it gave a binding 46% (0.46 eV) stronger, and a height just over 7% lower, than those on graphite, against marks of 25% and 7%. It met our marks on 6 bond lengths in graphene's holes (1.2% off on average; 4 are EXAFS fits of N-doped carbon powders) and on adatoms' sites and magnetism (5 of 6 right, but not Co's site). The search can miss a lower path or minimum. A second one, with other random starts and twice the effort, moved 5 of 58 random cases' barriers by over 0.1 eV: one down by 0.4 eV (53%), and four up by 8 to 14%. Another learned potential led DFT to a barrier over 0.1 eV lower in 2 of 27 (by 4 to 5%), and to such a deeper minimum in 1 of 28 (by 7% of its binding). Cells about twice as large moved 10 barriers by 0.05 eV on average (1.5% of their mean, but 45% of the smallest), and their binding energies by up to 7%, though the cases that depend most on the k-mesh weren't among them. In 4 cases VASP, on the same structures, differed by up to 0.02 eV in the barrier (at most 8%) and up to 0.13 eV in the binding energy (29% of that one)."], "members": [{"member": "a 21.8° tilt boundary of pentagons and heptagons", "r²SCAN+rVV10": 1.84, "HSE06+rVV10": 1.87, "rev-vdW-DF2": 1.74, "RPBE": 1.47}, {"member": "a Stone–Wales defect", "r²SCAN+rVV10": 1.76, "HSE06+rVV10": 1.72, "rev-vdW-DF2": 1.69, "RPBE": 1.44}, {"member": "no defect", "r²SCAN+rVV10": 1.38, "HSE06+rVV10": 1.32, "rev-vdW-DF2": 1.31, "RPBE": 1.03}, {"member": "a single C vacancy", "r²SCAN+rVV10": 2.74, "HSE06+rVV10": 2.77, "rev-vdW-DF2": 2.82, "RPBE": 2.59}, {"member": "a single C vacancy whose 3 rim atoms are replaced by N", "r²SCAN+rVV10": 4.84, "HSE06+rVV10": 4.9, "rev-vdW-DF2": 4.73, "RPBE": 4.39}, {"member": "a divacancy", "r²SCAN+rVV10": 2.43, "HSE06+rVV10": 2.39, "rev-vdW-DF2": 2.3, "RPBE": 2.04}, {"member": "a divacancy rebuilt as three pentagons and three heptagons", "r²SCAN+rVV10": 2.66, "HSE06+rVV10": 2.73, "rev-vdW-DF2": 2.49, "RPBE": 2.22}, {"member": "a divacancy whose 4 rim atoms are replaced by N", "r²SCAN+rVV10": 5.31, "HSE06+rVV10": 5.29, "rev-vdW-DF2": 5.11, "RPBE": 4.72}, {"member": "a divacancy whose 4 rim atoms are replaced by N and O in turn", "r²SCAN+rVV10": 4.11, "HSE06+rVV10": 4.09, "rev-vdW-DF2": 3.96, "RPBE": 3.55}, {"member": "a divacancy whose 4 rim atoms are replaced by O", "r²SCAN+rVV10": 2.82, "HSE06+rVV10": 2.79, "rev-vdW-DF2": 2.69, "RPBE": 2.25}, {"member": "a divacancy whose 4 rim atoms each carry one H", "r²SCAN+rVV10": 1.49, "HSE06+rVV10": 1.45, "rev-vdW-DF2": 1.4, "RPBE": 1.11}, {"member": "a trivacancy", "r²SCAN+rVV10": 3.22, "HSE06+rVV10": 3.29, "rev-vdW-DF2": 3.27, "RPBE": 2.96}, {"member": "a four-atom hole (one C and its three neighbours)", "r²SCAN+rVV10": 2.9, "HSE06+rVV10": 2.89, "rev-vdW-DF2": 2.74, "RPBE": 2.46}, {"member": "a four-atom hole (one C and its three neighbours) whose 6 rim atoms each carry one H", "r²SCAN+rVV10": 1.95, "HSE06+rVV10": 1.98, "rev-vdW-DF2": 1.99, "RPBE": 1.73}, {"member": "a six-atom hole (one ring)", "r²SCAN+rVV10": 3.56, "HSE06+rVV10": 3.61, "rev-vdW-DF2": 3.92, "RPBE": 3.57}, {"member": "a six-atom hole (one ring) whose 6 rim atoms are replaced by N", "r²SCAN+rVV10": 4.69, "HSE06+rVV10": 4.52, "rev-vdW-DF2": 4.63, "RPBE": 4.31}, {"member": "a six-atom hole (one ring) whose 6 rim atoms are replaced by O", "r²SCAN+rVV10": 1.96, "HSE06+rVV10": 1.82, "rev-vdW-DF2": 1.94, "RPBE": 1.58}, {"member": "a six-atom hole (one ring) whose 6 rim atoms each carry one F", "r²SCAN+rVV10": 3.03, "HSE06+rVV10": 2.85, "rev-vdW-DF2": 2.91, "RPBE": 2.49}, {"member": "a six-atom hole (one ring) whose 6 rim atoms each carry one H", "note": "In r²SCAN+rVV10 a minimum away from the opening lies 0.06 eV deeper.", "r²SCAN+rVV10": 1.22, "HSE06+rVV10": 1.11, "rev-vdW-DF2": 1.18, "RPBE": 0.92}], "agreement": {"margin": 0.1, "all methods": {"on_each_member's_sign": {"agree": 19, "disagree": 0}, "on_each_pair's_order": {"agree": 156, "disagree": 1, "too_close_to_tell": 14}}, "HSE06+rVV10 against r²SCAN+rVV10": {"on_each_member's_sign": {"agree": 19, "disagree": 0}, "on_each_pair's_order": {"agree": 160, "disagree": 0, "too_close_to_tell": 11}, "mean_difference": -0.0274, "mean_absolute_difference_as_percent_of_the_mean_size": 2.2, "mean_absolute_difference_in_changes_between_members_as_percent_of_their_mean_size": 6.3}, "rev-vdW-DF2 against r²SCAN+rVV10": {"on_each_member's_sign": {"agree": 19, "disagree": 0}, "on_each_pair's_order": {"agree": 161, "disagree": 0, "too_close_to_tell": 10}, "mean_difference": -0.0574, "mean_absolute_difference_as_percent_of_the_mean_size": 4.0, "mean_absolute_difference_in_changes_between_members_as_percent_of_their_mean_size": 9.1}, "RPBE against r²SCAN+rVV10": {"on_each_member's_sign": {"agree": 19, "disagree": 0}, "on_each_pair's_order": {"agree": 159, "disagree": 1, "too_close_to_tell": 11}, "mean_difference": -0.373, "mean_absolute_difference_as_percent_of_the_mean_size": 13.2, "mean_absolute_difference_in_changes_between_members_as_percent_of_their_mean_size": 12.1}}}]}